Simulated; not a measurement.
{"formula": "WSi2", "space_group": "P6_222", "property": "band gap", "method": {"name": "HSE06, without phonons or spin–orbit coupling, but for the values that name the coupling", "program": "dft"}, "notes": ["The change that spin–orbit coupling makes to the gap is from HSE06 made self-consistent with it.", "The remaining notes are on the crystal's structure and ground state.", "A real form can lie above another if it is made at high pressure or temperature. DFT can also misrank two forms, as r²SCAN puts rutile above anatase, and hcp Co above bcc."], "structure": {"cell": {"a": 4.579, "c": 6.609}, "sites": [["W", "3c", 0.5, 0, 0], ["Si", "6i", 0.1636, 0.3272, 0]], "relaxed_in": "r²SCAN", "starting_structure": "a calculated one from the Materials Project"}, "values": {"band_gap_eV": 0.43, "gap_type": "indirect", "valence_top_at": "L", "conduction_bottom_at": "M", "least_direct_gap_eV": 1.14, "least_direct_gap_at": "M", "band_gap_with_spin_orbit_eV": 0.4, "least_direct_gap_with_spin_orbit_eV": 1.11}, "measured": ["Measured on WSi2 (hexagonal, P6222): band gap 0.4 eV (film, thermal gap from intrinsic region above 800 K, metastable phase, sheet resistivity vs temperature)."], "ground_state": {"method": "r²SCAN", "program": "dft", "energy_above_hull_meV_per_atom": 72, "band_gap_eV": 0.13, "band_gap_with_spin_orbit_eV": 0.1, "magnetic_order": "none"}, "notes_on_the_results": {"notes": ["The remaining notes are on the crystal's structure and ground state.", "The crystal lies 72 meV per atom above another structure of this formula, a measured one (COD 1532195) in space group I4/mmm."], "on_the_method": {"known_error": "In our tests on 27 semiconductors to which it gave under 1 eV, HSE06 missed the measured gap by 0.2 eV on average."}}, "run_times": {"this_property": ["HSE06 single point with band energies, 2 runs (9 atoms): 18 s (48 k-points, bands at 1 k-point) and 52 s (144 k-points, bands at 3 k-points) on 16 vCPUs (AMD EPYC).", "HSE06+SOC single point with band energies (9 atoms, 48 k-points, bands at 1 k-point): 74 s on 16 vCPUs (AMD EPYC).", "Together these used 38 vCPU-minutes."]}}